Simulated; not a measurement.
{"formula": "La3Si2O7Cl3", "space_group": "P2_1", "property": "band gap", "method": {"name": "HSE06, without phonons or spin–orbit coupling, but for the values that name the coupling", "program": "dft"}, "notes": ["Coordinates of k are in the reciprocal axes of the conventional cell."], "structure": {"cell": {"a": 5.382, "b": 12.168, "c": 7.929, "beta": 108.82}, "sites": [["La", "2a", 0.0229, 0, 0.4213], ["La", "2a", 0.2878, 0.9745, 0.9707], ["La", "2a", 0.4359, 0.2535, 0.2999], ["Si", "2a", 0.217, 0.6611, 0.9347], ["Si", "2a", 0.3903, 0.5494, 0.3156], ["O", "2a", 0.0884, 0.1226, 0.129], ["O", "2a", 0.1008, 0.5075, 0.3072], ["O", "2a", 0.2698, 0.7876, 0.9021], ["O", "2a", 0.359, 0.5935, 0.811], ["O", "2a", 0.377, 0.6219, 0.1381], ["O", "2a", 0.4125, 0.9487, 0.6966], ["O", "2a", 0.4474, 0.1112, 0.5031], ["Cl", "2a", 0.0122, 0.75, 0.4937], ["Cl", "2a", 0.1593, 0.3743, 0.9405], ["Cl", "2a", 0.4583, 0.8803, 0.3362]], "relaxed_in": "r²SCAN", "starting_structure": "a measured one from the Crystallography Open Database"}, "values": {"band_gap_eV": 6.49, "gap_type": "indirect", "valence_top_at": "Γ", "conduction_bottom_at": "zone-boundary point k = (0.5, 0, −0.5)", "least_direct_gap_eV": 6.65, "least_direct_gap_at": "zone-boundary point k = (0.5, 0, −0.5)", "band_gap_with_spin_orbit_eV": 6.42}, "ground_state": {"method": "r²SCAN", "program": "dft", "energy_above_hull_meV_per_atom": 0, "band_gap_eV": 4.83, "magnetic_order": "none"}, "notes_on_the_results": {"notes": ["The gap with spin–orbit coupling is HSE06's, less the 0.07 eV that the coupling takes from the gap in r²SCAN on this structure."], "on_the_method": {"known_error": "In our tests on 19 crystals other than halides to which it gave over 6 eV, HSE06 missed the measured gap, mostly an edge of absorption, by 0.65 eV on average, and was usually too narrow."}}, "run_times": {"this_property": ["HSE06 single point with band energies (30 atoms, 12 k-points, bands at 8 k-points): 7.1 min on 16 vCPUs (Intel Xeon).", "r²SCAN+SOC single point with band energies (30 atoms, 24 k-points, with a search for the band edges over many further k-points): 3.6 min on 16 vCPUs (AMD EPYC).", "Together these used 2.9 vCPU-hours.", "Of these, the runs added for a study of the band edges with spin–orbit coupling (methods run: r²SCAN+SOC) used 58 vCPU-minutes.", "A calculation may also rest on runs that weren't added for it."]}}